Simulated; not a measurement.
{"formula": "NaTl4I5", "space_group": "Immm", "property": "relaxed structure and formation energy", "method": {"name": "r²SCAN+rVV10", "program": "our DFT code"}, "notes": ["A learned potential took the relaxation's first steps, and DFT finished it. No distortion of lower symmetry was looked for, except any that an order of spins or orbitals brings, so the crystal may be unstable against one.", "The values with spin–orbit coupling rest on a further run, with no atom moved. All the others leave it out. In our tests on six compounds, our DFT code and VASP differed by 0.01 eV per atom on average in the coupling's effect on the formation energy.", "The hull is built from a list of measured and predicted phases of these elements, in the same method. Most of those were relaxed by a learned potential and then loosely by DFT, which in a few left the potential's cell as it was.", "Without spin–orbit coupling, which lowers free atoms of Tl, Pb, Bi and Po, the cohesive energy is too high.", "A label such as Tl1 counts that element's sites, in the structure's order.", "The formation energy is relative to bcc Na, hcp Tl and solid I₂.", "Our list of phases has no other structure of this formula, so none was compared.", "Without spin–orbit coupling, the gap in r²SCAN+rVV10 of a halide of Tl or Pb is typically about 10% too narrow.", "With spin–orbit coupling a gap in r²SCAN+rVV10 is usually too narrow, so it needn't be nearer the real one than the gap without."], "values": {"formation_energy_eV_per_atom": -0.85, "energy_above_hull_meV_per_atom": 24, "cohesive_energy_eV_per_atom": 2.63, "band_gap_eV": 2.32, "gap_is_direct": false, "least_direct_gap_eV": 2.53, "density_g_per_cm3": 6.09, "volume_Å3_per_atom": 40.22, "magnetic_order": "none", "formation_energy_with_spin_orbit_eV_per_atom": -0.781, "band_gap_with_spin_orbit_eV": 1.97, "least_direct_gap_with_spin_orbit_eV": 2.15, "dimensions_of_bonding": 3, "is_polar": false, "nearest_neighbours_Å": {"Na–I": 3.22, "Tl–I": 3.43}, "neighbours": {"Na": "6 I (4 at 3.22 and 2 at 3.44 Å) [NaI₆ octahedron, angles 85 to 95°]", "Tl1": "6 I (4 at 3.45 and 2 at 3.52 Å) [TlI₆ octahedron, angles 85 to 94°]", "Tl2": "6 I (2 at 3.43, 2 at 3.45 and 2 at 3.50 Å) [TlI₆ octahedron, angles 86 to 94°]", "I1": "4 Tl at 3.43 Å and 2 Na at 3.44 Å", "I2": "2 Na at 3.22 Å and 4 Tl (2 at 3.45 and 2 at 3.52 Å)", "I3": "6 Tl (4 at 3.45 and 2 at 3.50 Å)"}, "lowest_mixture_of_other_formulas": [{"formula": "TlI", "space_group": "Cmcm", "share_of_atoms": 0.8, "formation_energy_eV_per_atom": -0.724, "structure_is_from": "the Materials Project"}, {"formula": "NaI", "space_group": "Fm-3m", "share_of_atoms": 0.2, "formation_energy_eV_per_atom": -1.472, "structure_is_from": "the Materials Project"}], "energy_above_that_mixture_meV_per_atom": 24}, "structure": {"cell": {"a": 4.757, "b": 6.875, "c": 24.593}, "sites": [["Na", "2a", 0, 0, 0], ["Tl", "4i", 0, 0, 0.1939], ["Tl", "4i", 0, 0, 0.3995], ["I", "2d", 0.5, 0, 0.5], ["I", "4j", 0.5, 0, 0.0881], ["I", "4j", 0.5, 0, 0.2953]], "relaxed_in": "r²SCAN+rVV10", "before_relaxation": {"source": "a calculated one from the Alexandria database", "space_group": "Immm", "cell": {"a": 4.875, "b": 7.017, "c": 24.924}, "sites": [["Na", "2a", 0, 0, 0], ["Tl", "4i", 0, 0, 0.1952], ["Tl", "4i", 0, 0, 0.4008], ["I", "2d", 0.5, 0, 0.5], ["I", "4j", 0.5, 0, 0.0886], ["I", "4j", 0.5, 0, 0.2965]]}}, "notes_on_the_results": {"notes": ["Through its 6 I, Na shares edges with 2 Na and 10 Tl, and corners with 2 Na (Na–I–Na 180°) and 4 Tl. Through its 6 I, Tl1 shares edges with 1 Na and 11 Tl, and corners with 2 Na and 4 Tl (Tl–I–Tl 171 to 179°). Through its 6 I, Tl2 shares edges with 4 Na and 8 Tl, and corners with 6 Tl (Tl–I–Tl 170 to 180°).", "The relaxed crystal is itself among the listed phases, one from Alexandria.", "No moments survive from a start with parallel spins.", "The band gap is indirect, from a point near k = (0, 0.44, 0) to the zone-boundary point k = (0.5, 0.5, 0). The least direct gap lies at a point near k = (0, 0.44, 0). Here k is in the reciprocal axes of the conventional cell."], "on_the_method": {"known_error": "On compounds with a large volume per atom in our tests, it missed measured formation enthalpies by 0.06 eV per atom and volumes by 1.7% on average. Its competing phases and elements may have used any of our builds. Put on one zero, their energies agreed within 0.13 meV per atom in nine of ten, but about one magnetic run in fifty ended in another state."}}, "run_times": {"relaxation_and_ground_state": ["The learned potential PET-MAD, first guess at the structure, which DFT may not use (10 atoms): 12 s on 4 vCPUs (AMD EPYC).", "Our DFT code, r²SCAN+rVV10 single point, 2 runs (10 atoms): 7 s (15 k-points) and 24 s (25 k-points, spin-polarised) on 4 vCPUs (Intel Xeon).", "Our DFT code, r²SCAN+rVV10 relaxation (10 atoms, 25 k-points, 6 steps): 18 s on 4 vCPUs (Intel Xeon).", "Our DFT code, r²SCAN+rVV10 relaxation (10 atoms, 96 k-points, 2 steps): 9 s on 16 vCPUs (Intel Xeon).", "Our DFT code, r²SCAN+rVV10 single point with band energies (10 atoms, 25 k-points, bands at 59 k-points): 12 s on 16 vCPUs (Intel Xeon).", "Our DFT code, r²SCAN+rVV10 single point with band energies, 3 runs (10 atoms, 25 k-points): from 22 s (bands at 21 k-points) to 30 s (bands at 31 k-points) on 4 vCPUs (Intel Xeon), summing to 78 s.", "Our DFT code, r²SCAN+rVV10+SOC single point with band energies, 2 runs (10 atoms, 15 k-points): 4 s (bands at 10 k-points) and 9 s (with a search for the band edges over many further k-points) on 16 vCPUs (AMD EPYC).", "Together these used 18 vCPU-minutes."]}}